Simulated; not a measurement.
{"formula": "Nb2CAs", "space_group": "P6_3/mmc", "property": "relaxed structure and ground state", "method": {"name": "BLYP", "program": "dft", "in_general": "The crystal is relaxed with density functional theory in a plane-wave PAW code, using BLYP, a GGA functional, with spin. DFT starts from a learned potential's guess (PET-MAD or PET-OMat) where that lies near the starting structure, and from the starting structure too where the guess goes far. A few collinear magnetic orders are tried wherever a moment survives, and the relaxation keeps the starting symmetry unless such an order lowers it. All this is at 0 K, for perfectly ordered crystals, without zero-point energy, spin–orbit coupling, a Hubbard U or long-range dispersion forces."}, "structure": {"cell": {"a": 3.399, "c": 12.072}, "sites": [["Nb", "4f", "1/3", "2/3", 0.5936], ["C", "2a", 0, 0, 0], ["As", "2c", "1/3", "2/3", 0.25]], "relaxed_in": "BLYP", "starting_structure": "a calculated one from the Materials Project", "before_relaxation": {"space_group": "P6_3/mmc", "cell": {"a": 3.357, "c": 11.932}, "sites": [["Nb", "4f", "1/3", "2/3", 0.5947], ["C", "2a", 0, 0, 0], ["As", "2c", "1/3", "2/3", 0.25]]}}, "values": {"volume_Å3_per_atom": 15.1, "density_g_per_cm3": 7.5, "formation_energy_eV_per_atom": -0.545, "band_gap_eV": 0.0, "magnetic_order": "none"}, "notes_on_the_results": {"notes": ["Relaxed Nb₂CAs: space group P6_3/mmc, 8 atoms in the primitive cell, 15.10 Å³ per atom, 7.50 g/cm³", "Neighbours: Nb has 3 C at 2.26 Å, 3 As at 2.72 Å and 9 Nb (3 at 2.99 and 6 at 3.40 Å) [NbC₃As₃ octahedron, angles 77 to 97°]. C has 6 Nb at 2.26 Å. As has 6 Nb at 2.72 Å.", "Formation energy: −0.545 eV per atom, from bcc Nb (space group Im-3m), graphite (space group P6_3/mmc) and grey As (space group R-3m).", "Magnetism: no moments. No lower state came from starting with parallel spins.", "Band gap (BLYP): none, so it is a metal. The density of states at the Fermi level, averaged over about 0.1 eV, is 0.38 per eV per atom."]}, "run_times": {"this_calculation": ["BLYP single point, 5 runs (8 atoms): from 2 s (363 k-points, light settings) to 7 s (363 k-points, spin-polarised, light settings) on 4 vCPUs, summing to 25 s.", "BLYP relaxation (8 atoms, 484 k-points, 7 steps): 41 s on 4 vCPUs (Intel Xeon).", "BLYP single point with band energies (8 atoms, 576 k-points, bands at 180 k-points): 16 s on 4 vCPUs (Intel Xeon).", "Together these used 5.5 vCPU-minutes."]}}